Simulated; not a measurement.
{"formula": "Ba2ZnS3", "space_group": "Pnma", "property": "effective masses", "method": {"name": "r²SCAN+rVV10 without spin–orbit coupling or phonons, as the bare bands' conductivity masses, averaged over each edge's carriers at 300 K", "program": "The DFT code and BoltzTraP2 26.3.1", "known_error": "In our tests against HSE06 with spin–orbit coupling, r²SCAN's mean masses were 8% off for the electrons of 12 semiconductors and 13% off for the holes of nine, which were mostly too light."}, "notes": ["A carrier's mass is the harmonic mean over directions.", "The distance to the next band is the least at one k-point, among the states within 0.1 eV of the edge.", "The remaining notes are on the crystal's structure and ground state.", "The gap in r²SCAN+rVV10 is typically 20 to 30% too narrow, by our tests."], "values": {"electron_mass_mₑ": 0.49, "electron_masses_by_direction_mₑ": {"along b": 0.3, "along a": 0.58, "along c": 0.85}, "electron_density_of_states_mass_mₑ": 0.52, "effective_density_of_conduction_states_at_300_K_per_cm3": 9.4e+18, "conduction_bottom_at": "Γ", "distance_to_the_next_conduction_band_eV": 0.1, "hole_mass_mₑ": 1.3, "hole_masses_by_direction_mₑ": {"along c": 0.92, "along a": 1.3, "along b": 2.6}, "hole_density_of_states_mass_mₑ": 1.7, "effective_density_of_valence_states_at_300_K_per_cm3": 5.4e+19, "valence_top_at": "Γ", "distance_to_the_next_valence_band_eV": 0.0}, "structure": {"cell": {"a": 8.78, "b": 4.242, "c": 16.987}, "sites": [["Ba", "4c", 0.0808, 0.25, 0.2124], ["Ba", "4c", 0.2481, 0.25, 0.9553], ["Zn", "4c", 0.1358, 0.25, 0.6348], ["S", "4c", 0.1813, 0.25, 0.771], ["S", "4c", 0.3714, 0.25, 0.5714], ["S", "4c", 0.491, 0.25, 0.102]], "relaxed_in": "r²SCAN+rVV10", "starting_structure": "a calculated one from the Materials Project"}, "ground_state": {"method": "r²SCAN+rVV10", "program": "dft", "energy_above_hull_meV_per_atom": 0, "magnetic_order": "none"}, "run_times": {"this_property": ["r²SCAN+rVV10 single point with band energies, 6 runs (24 atoms, 16 k-points): from 17 s (bands at 24 k-points) to 57 s (bands at 320 k-points) on 16 vCPUs (AMD EPYC), summing to 3.3 min.", "BoltzTraP2, band interpolation and Boltzmann transport (24 atoms, 10 bands, 481 irreducible k-points): 8 s on 4 vCPUs (Intel Xeon).", "Together these used 54 vCPU-minutes."]}}